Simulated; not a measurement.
{"formula": "TiGaAl", "space_group": "I4_1/amd", "property": "optical response and colour of a metal", "method": {"name": "r²SCAN", "program": "dft", "known_error": "In our tests on 21 metals, its reflectance near 633 nm missed the measured one by 4 percentage points in the median, but by 19 to 28 in copper, TiN and AuAl₂, and in an earlier test by 38 in VN."}, "notes": ["The spectrum is that of independent particles, without local fields or spin–orbit coupling. The free electrons' damping isn't calculated, but taken as 0.1 eV. The transitions between bands are smeared by 0.1 eV, and their lifetimes, which would smooth peaks and dips, are left out.", "A reflectance is a flat surface's at normal incidence, and the colour is that of its mirror reflection in daylight. They and ε are means over polarisations. The film is free-standing and has that mean ε, and the sunlight is AM1.5G. The sphere is far smaller than the wavelength, and a value for a range is a mean over photon energy.", "The lowest plasmon is taken as the first energy at which ε₁ rises through zero with an ε₂ under 2, or under 5 if that zero is sharp. The strongest peak of energy loss can lie far higher. Over 8 eV ε₁ often grazes zero, so the plasmon can be many eV wide, and another zero could have counted. Its energy hasn't been tested against measurement."], "structure": {"origin_choice": 2, "cell": {"a": 3.919, "c": 24.063}, "sites": [["Ti", "8e", 0, 0.25, 0.2969], ["Ga", "8e", 0, 0.25, 0.7893], ["Al", "8e", 0, 0.25, 0.1251]], "relaxed_in": "r²SCAN", "starting_structure": "a calculated one from the Open Quantum Materials Database"}, "values": {"unscreened_plasma_energy_of_free_electrons_eV": 3.54, "least_unscreened_plasma_energy_over_polarisations_eV": 3.09, "polarisation_of_plasmon_and_onset": "across c", "lowest_plasmon_eV": 16.22, "interband_onset_eV": null, "reflectance_percent": {"450 nm": 49, "550 nm": 52, "633 nm": 54, "650 nm": 54}, "permittivity_at_633_nm": {"ε1": 2.5, "ε2": 22}, "interband_ε2": {"0.5 eV": 55, "0.75 eV": 49, "1 eV": 32, "1.25 eV": 25, "1.5 eV": 27, "2 eV": 22, "3 eV": 15, "5 eV": 17}, "colour_CIELAB": {"L*": 77, "a*": 1, "b*": 3, "C*": 3}, "sunlight_absorbed_by_an_opaque_piece_percent": 44, "daylight_through_a_10_nm_film_percent": 22, "width_of_hyperbolic_range_eV": 0.0, "absorption_of_a_small_sphere_in_water_um2_per_um3": {"400 to 700 nm": 13, "700 to 1350 nm": 4.8}, "mean_interband_ε2_from_800_to_2500_nm": 36}, "ground_state": {"method": "r²SCAN", "program": "dft", "energy_above_hull_meV_per_atom": 1, "magnetic_order": "none"}, "notes_on_the_results": {"notes": ["The free electrons' plasma energy is 3.54 eV (3.7 across c and 3.1 along c). The plasmon is given for light polarised across c, where the crystal conducts best. That polarisation's ε₁ first rises through zero at 0.99 eV, but with an ε₂ of 26 that is too damped to count as a plasmon. The lowest zero that is sharp, or has little loss, is the plasmon at 16.22 eV.", "For light polarised across c, the ε₂ of the transitions between bands is already over 1 at 0.3 eV, the lowest energy that is looked at, so no onset is given. A clear window, in which it stays under 1 just above the plasmon, is looked for only where the plasmon lies under 5 eV.", "The absorption of a small sphere of it in water has no strong, clear peak between 0.5 and 5 eV, but rises to 31 μm² per μm³ by 5 eV. The sphere's plasmon needs ε₁ near −3.5 and a small ε₂.", "From 0.39 eV to 0.79 eV, ε₁ is negative for one polarisation and positive for another, and that is the widest of several such stretches. But to count as hyperbolic it has to be larger in size than ε₂ in both, and no such range is 0.05 eV wide. Within that stretch it comes nearest at 0.55 eV, where ε is −18 + 58i across c and 21 + 71i along c."]}, "run_times": {"this_property": ["r²SCAN single point with independent-particle optics (12 atoms, 324 k-points, 162-point k-mesh for the optics, 135 bands, k·p interpolation between the k-points): 87 s on 4 vCPUs (AMD EPYC)."]}}